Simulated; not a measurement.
{"formula": "RbSrInBr6", "space_group": "P-31c", "property": "relaxed structure and formation energy", "method": {"name": "r²SCAN+rVV10", "program": "dft"}, "notes": ["A learned potential took the relaxation's first steps, and DFT finished it. No distortion of lower symmetry was looked for, except any that an order of spins or orbitals brings, so the crystal may be unstable against one.", "The hull is built from a list of measured and predicted phases of these elements, in the same method. Most of those were relaxed by a learned potential and then loosely by DFT, which in a few left the potential's cell as it was.", "The formation energy is relative to bcc Rb, fcc Sr (ferromagnetic in r²SCAN+rVV10, unlike the real metal; the moments lower that metal by about 8 meV per Sr atom), fcc In and solid Br₂.", "Our list of phases has no other structure of this formula, so none was compared.", "The gap of a halide in r²SCAN+rVV10 is typically 25 to 35% too narrow, by our tests."], "structure": {"cell": {"a": 7.531, "c": 13.799}, "sites": [["Rb", "2b", 0, 0, 0], ["Sr", "2c", "1/3", "2/3", 0.25], ["In", "2d", "2/3", "1/3", 0.25], ["Br", "12i", 0.0348, 0.3888, 0.6345]], "relaxed_in": "r²SCAN+rVV10", "before_relaxation": {"source": "a calculated one from the Alexandria database", "space_group": "P-31c", "cell": {"a": 7.628, "c": 14.732}, "sites": [["Rb", "2b", 0, 0, 0], ["Sr", "2c", "1/3", "2/3", 0.25], ["In", "2d", "2/3", "1/3", 0.25], ["Br", "12i", 0.0339, 0.3872, 0.641]]}}, "values": {"formation_energy_eV_per_atom": -1.672, "energy_above_hull_meV_per_atom": 51, "cohesive_energy_eV_per_atom": 3.26, "band_gap_eV": 3.4, "gap_is_direct": false, "least_direct_gap_eV": 3.41, "density_g_per_cm3": 3.76, "volume_Å3_per_atom": 37.65, "magnetic_order": "none", "dimensions_of_bonding": 3, "is_polar": false, "nearest_neighbours_Å": {"In–Br": 2.7, "Sr–Br": 3.04, "Rb–Br": 3.36}, "neighbours": {"Rb": "6 Br at 3.36 Å [RbBr₆ octahedron]", "Sr": "6 Br at 3.04 Å [SrBr₆ octahedron, angles 76 to 96°]", "In": "6 Br at 2.70 Å [InBr₆ octahedron, angles 88 to 96°]", "Br": "1 In at 2.70 Å, 1 Sr at 3.04 Å and 1 Rb at 3.36 Å"}, "lowest_mixture_of_other_formulas": [{"formula": "RbSr2Br5", "space_group": "P2_1/c", "share_of_atoms": 0.444, "formation_energy_eV_per_atom": -2.347, "structure_is_from": "the Materials Project"}, {"formula": "InBr3", "space_group": "C2/m", "share_of_atoms": 0.296, "formation_energy_eV_per_atom": -1.007, "structure_is_from": "the Materials Project"}, {"formula": "Rb3In2Br9", "space_group": "P6_3/mmc", "share_of_atoms": 0.259, "formation_energy_eV_per_atom": -1.471, "structure_is_from": "Alexandria"}], "energy_above_that_mixture_meV_per_atom": 51}, "notes_on_the_results": {"notes": ["Through its 6 Br, Sr shares edges with 3 In. Through its 6 Br, In shares edges with 3 Sr. That count leaves out Rb.", "No moments survive from a start with parallel spins.", "The band gap is indirect, from M to Γ. The least direct gap lies at Γ."], "on_the_method": {"known_error": "On compounds with a large volume per atom in our tests, it missed measured formation enthalpies by 0.06 eV per atom and volumes by 1.7% on average. Its competing phases and elements may have used any of our builds. Put on one zero, their energies agreed within 0.13 meV per atom in nine of ten, but about one magnetic run in fifty ended in another state."}}, "run_times": {"relaxation_and_ground_state": ["The learned potential PET-MAD, first guess at the structure, which DFT may not use (18 atoms): 16 s on 4 vCPUs (AMD EPYC).", "r²SCAN+rVV10 single point (18 atoms, 18 k-points, spin-polarised): 28 s on 4 vCPUs (Intel Xeon).", "r²SCAN+rVV10 relaxation, 2 runs (18 atoms): 11 s (18 k-points, 7 steps) and 11 s (75 k-points, 2 steps) on 16 vCPUs (Intel Xeon).", "r²SCAN+rVV10 single point with band energies, 2 runs (18 atoms, 18 k-points): 13 s (bands at 21 k-points) and 16 s (bands at 30 k-points) on 16 vCPUs (Intel Xeon).", "Together these used 17 vCPU-minutes."]}}